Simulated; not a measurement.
{"material": "amorphous Al₅₆Si₄₄ oxynitride with 50% N", "nominal_atomic_percent": {"Al": 23.57, "N": 28.96, "O": 28.96, "Si": 18.52}, "how_its_cells_were_made": "The learned potential PET-MAD-S 1.6 cooled 6 melts of about 101 atoms (starting temperature 3800 to 4200 K) at 83 to 92 K/ps, with its pressure corrected to DFT's, to 45% of their starting temperature, and then to 300 K in a few ps. VASP, in r²SCAN+rVV10 without spin, then relaxed each glass's atoms and volume at 0 K. Springs kept the hot anions from pairing. So fast a quench leaves more disorder than a real glass has, and the composition may really crystallise or unmix.", "cell": "Number 5 of 6. One cell's values scatter about the glass's.", "atoms_in_the_cell": {"Al": 24, "N": 30, "O": 29, "Si": 19}, "structure": {"method": "A learned potential's quench, last relaxed in r²SCAN+rVV10 by our DFT code.", "cubic_cell_side_angstrom": 10.502, "positions_angstrom": {"Al": [[6.36, 1.5, 8.57], [4.89, 10.22, 6.37], [7.8, 0.12, 0.46], [3.43, 7.06, 5.05], [9.1, 6.76, 0.28], [1.19, 3.03, 9.23], [0.01, 5.26, 9.09], [2.63, 1.28, 7.12], [3.68, 8.56, 8.77], [0.98, 5.42, 4.35], [1.04, 2.56, 3.77], [6.05, 6.17, 9.36], [6.41, 0.63, 3.45], [5.85, 8.08, 4.4], [4.38, 3.64, 9.81], [10.22, 0.39, 7.14], [2.21, 8.54, 0.75], [7.43, 9.66, 6.32], [7.04, 8.34, 1.52], [8.65, 2.67, 2.77], [7.03, 4.75, 0.96], [2.52, 4.6, 6.93], [6.24, 4.39, 4.05], [3.42, 0.94, 10.01]], "N": [[9.61, 10.46, 0.94], [6.54, 5.43, 7.63], [1.43, 5.08, 2.57], [5.3, 7.68, 8.73], [8.84, 4.09, 9.15], [8.17, 1.08, 3.46], [6.27, 10.3, 7.73], [1.1, 4.47, 0.05], [6.37, 10.13, 1.78], [8.88, 7.91, 1.67], [9.01, 10.36, 5.91], [7.01, 5.83, 5.01], [10.15, 7.03, 9.33], [8.91, 4.51, 6.49], [4.57, 9.85, 9.95], [2.93, 2.56, 3.63], [0.31, 3.79, 4.92], [2.3, 1.72, 8.83], [6.01, 9.86, 4.92], [3.93, 1.08, 1.29], [3.6, 3.71, 1.06], [10.43, 9.96, 8.76], [7.75, 1.39, 9.68], [3.05, 6.65, 0.99], [9.66, 6.33, 4.23], [2.38, 5.74, 5.51], [4.0, 4.41, 8.09], [0.9, 4.31, 7.82], [5.05, 3.82, 5.43], [3.42, 9.6, 7.3]], "O": [[8.06, 3.88, 3.92], [10.36, 3.0, 2.3], [5.46, 2.18, 3.16], [4.88, 1.99, 9.37], [2.07, 8.19, 9.45], [1.75, 10.38, 0.25], [10.16, 2.12, 7.19], [5.08, 7.29, 5.89], [10.34, 2.03, 10.06], [6.65, 3.03, 7.59], [4.15, 1.26, 5.97], [0.29, 0.98, 4.01], [5.68, 7.36, 1.22], [7.48, 6.26, 10.44], [2.55, 2.9, 6.23], [3.73, 8.95, 1.77], [7.5, 7.93, 6.64], [9.38, 5.32, 1.29], [1.36, 0.2, 6.35], [7.28, 7.93, 3.41], [1.0, 8.18, 7.1], [9.63, 9.19, 3.57], [2.58, 8.59, 4.97], [5.83, 4.57, 10.14], [4.47, 7.24, 3.53], [8.06, 3.15, 1.09], [6.13, 4.87, 2.4], [0.92, 8.43, 1.86], [7.28, 9.08, 10.14]], "Si": [[6.0, 9.18, 9.09], [4.25, 7.33, 1.89], [6.57, 6.65, 6.4], [0.26, 0.32, 10.2], [5.33, 4.16, 7.1], [3.77, 2.68, 5.1], [8.6, 5.14, 4.9], [8.89, 7.59, 3.43], [4.76, 10.16, 1.16], [0.53, 8.33, 8.67], [2.5, 5.04, 1.21], [9.38, 0.3, 4.34], [8.72, 2.67, 10.09], [10.03, 9.17, 1.9], [0.22, 4.47, 1.58], [2.06, 9.2, 6.35], [10.39, 3.59, 6.54], [7.87, 4.26, 7.77], [3.99, 2.45, 2.25]]}}, "density": {"method": "The volume that VASP's r²SCAN+rVV10 gave after the learned potential's quench.", "known_error": "It was 4% from the measured density (root mean square) in 45 oxide glasses and dense films.", "g_per_cm3": 2.96}, "thermal_conductivity": {"method": "Calculated by the harmonic theory of Allen and Feldman, in r²SCAN+rVV10 without spin, by our plane-wave PAW DFT code. That relaxed the cell's atoms again at its volume, to 0.003 eV/Å, and found its force constants by perturbation theory, at 500 eV and Γ. They were interpolated to 4×4×4 wavevectors, with the long-ranged forces of the Born charges. A mode's diffusivity sums its couplings to the others by the heat flux, and we gave that sum's delta function a Gaussian's standard deviation of 1.6 meV, which is four spacings of the lower half of the modes. The modes have Bose–Einstein statistics, and the structure is frozen at every temperature. Anharmonicity, the long free paths of sound waves, any electrons' heat and a film's interfaces are left out.", "known_error": "It usually reads low, and it failed its check on films. For about 55 bulk oxide glasses at room temperature, it gave a median 0.8 of the measured value, and 0.65 to 1.1 for eight in ten. About a quarter of those were measured as diffusivities, which we multiplied by our own heat capacities. For 19 oxide and nitride films the median was 0.8 too, but that range was 0.5 to 1.6, and it predicted the changes between one laboratory's films no better than assuming none. In–Zn and In–Ga–Zn oxides read 0.45 to 0.75, and no oxide of Hf or Zr could be checked. Other temperatures are nearly unchecked, and the cold values can be much lower still, as Si₃N₄'s was at 100 K.", "cautions": ["Some of these results are doubtful; see the notes after them."], "at_300_k_w_per_m_k": 1.34, "along_x_y_and_z_at_300_k_w_per_m_k": [1.33, 1.32, 1.37], "by_temperature_w_per_m_k": {"100 K": 0.514, "150 K": 0.818, "200 K": 1.05, "250 K": 1.21, "300 K": 1.34, "400 K": 1.5, "500 K": 1.6, "600 K": 1.66}, "notes_on_the_results": {"cautions": ["In this cell, halving or doubling the Gaussian changes the value at 100 K by 11%."]}}, "dielectric_response": {"method": "Perturbation theory in r²SCAN+rVV10 by our DFT code, on a shifted 2×2×2 mesh, with the ions' part from the harmonic modes at Γ. One soft mode can dominate that part in a cell.", "known_error": "These weren't themselves checked against measurements. In 356 oxide cells both constants were a median 2% above those of a method in VASP, whose static constant erred by about 25% against measured oxides. That one was 1.6 to 1.8 times too high for five of nine films with much La or Zr, and only 0.4 to 0.6 of the four highest measured constants, those of Nb₂O₅, SrTa₂O₆, LaLuO₃ and a bismuth borate.", "electronic_dielectric_constant": 3.38, "static_dielectric_constant": 8.68, "mean_born_charges_e": {"Al": 2.75, "N": -2.29, "O": -1.97, "Si": 3.14}}, "run_times": ["r²SCAN+rVV10 relaxation, perturbation theory with a field and Allen–Feldman sums in our DFT code (102 atoms): 375 s on 16 vCPUs (AMD EPYC)."]}